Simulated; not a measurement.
{"formula": "C7H10N2O5", "space_group": "P2_1", "property": "relaxed structure and formation energy", "method": {"name": "r²SCAN+rVV10", "program": "dft", "known_error": "On molecular and organic crystals with hydrogen in our tests, none with a Hubbard U, it put 14 formation energies 0.1 eV per atom below their measured enthalpies, and made volumes 5% too small, on average. Its competing phases and elements may have used any of our builds. Put on one zero, their energies agreed within 0.13 meV per atom in nine of ten, but about one magnetic run in fifty ended in another state."}, "notes": ["A learned potential took the relaxation's first steps, and DFT finished it. No distortion of lower symmetry was looked for, except any that an order of spins or orbitals brings, so the crystal may be unstable against one.", "The hull is built from a list of measured and predicted phases of these elements, in the same method. Most of those were relaxed by a learned potential and then loosely by DFT, which in a few left the potential's cell as it was.", "The formation energy leaves out zero-point energy, which matters with so much hydrogen, and in our tests those of compounds rich in N–H bonds lay 0.06 to 0.19 eV per atom below their measured enthalpies.", "The cohesive energy is relative to free atoms, and not to free molecules.", "An organic compound can lie far above the hull and still keep, since its bonds change only over high barriers.", "The groups are judged by their atoms' distances, and leave out bonds to metals.", "A label such as C1 counts that element's sites, in the structure's order.", "The formation energy is relative to graphite, H₂ molecules, O₂ molecules and N₂ molecules.", "Our list of phases has no other structure of this formula, so none was compared.", "In a crystal of molecules, the gap in r²SCAN+rVV10 was typically 35 to 45% narrower than by G₀W₀ in our tests."], "structure": {"cell": {"a": 6.79, "b": 6.375, "c": 9.098, "beta": 100.21}, "sites": [["C", "2a", 0.1717, 0, 0.3192], ["C", "2a", 0.1845, 0.8599, 0.4571], ["C", "2a", 0.2082, 0.8823, 0.1797], ["C", "2a", 0.2378, 0.0385, 0.064], ["C", "2a", 0.2507, 0.0224, 0.9098], ["C", "2a", 0.2737, 0.244, 0.0939], ["C", "2a", 0.2883, 0.346, 0.2412], ["H", "2a", 0.0231, 0.0718, 0.297], ["H", "2a", 0.0802, 0.7804, 0.1424], ["H", "2a", 0.1522, 0.4306, 0.2538], ["H", "2a", 0.2223, 0.5193, 0.5602], ["H", "2a", 0.2496, 0.8747, 0.7229], ["H", "2a", 0.2991, 0.3465, 0.6867], ["H", "2a", 0.3139, 0.2411, 0.4589], ["H", "2a", 0.3411, 0.7827, 0.2064], ["H", "2a", 0.415, 0.4527, 0.2657], ["H", "2a", 0.4617, 0.109, 0.3628], ["O", "2a", 0.0816, 0.6966, 0.4433], ["O", "2a", 0.2265, 0.8486, 0.8305], ["O", "2a", 0.2987, 0.9226, 0.5737], ["O", "2a", 0.3049, 0.3508, 0.9737], ["O", "2a", 0.3357, 0.4283, 0.6031], ["N", "2a", 0.2896, 0.2067, 0.854], ["N", "2a", 0.3192, 0.1752, 0.3542]], "relaxed_in": "r²SCAN+rVV10", "before_relaxation": {"source": "a measured one from the Crystallography Open Database", "space_group": "P2_1", "cell": {"a": 6.944, "b": 6.486, "c": 9.16, "beta": 99.44}, "sites": [["C", "2a", 0.1755, 0, 0.3218], ["C", "2a", 0.1874, 0.8603, 0.4584], ["C", "2a", 0.2092, 0.8848, 0.1816], ["C", "2a", 0.2392, 0.0404, 0.0671], ["C", "2a", 0.2473, 0.0268, 0.9123], ["C", "2a", 0.277, 0.24, 0.0977], ["C", "2a", 0.2944, 0.3406, 0.2449], ["H", "2a", 0.051, 0.063, 0.3071], ["H", "2a", 0.093, 0.796, 0.147], ["H", "2a", 0.18, 0.418, 0.2599], ["H", "2a", 0.231, 0.524, 0.568], ["H", "2a", 0.241, 0.876, 0.732], ["H", "2a", 0.31, 0.356, 0.676], ["H", "2a", 0.32, 0.226, 0.4482], ["H", "2a", 0.33, 0.794, 0.2002], ["H", "2a", 0.41, 0.431, 0.2584], ["H", "2a", 0.447, 0.115, 0.3613], ["O", "2a", 0.0894, 0.6989, 0.4436], ["O", "2a", 0.218, 0.8559, 0.8324], ["O", "2a", 0.2949, 0.9231, 0.5745], ["O", "2a", 0.3067, 0.3477, 0.9779], ["O", "2a", 0.3349, 0.4273, 0.6034], ["N", "2a", 0.2862, 0.2068, 0.8571], ["N", "2a", 0.3224, 0.1706, 0.3561]]}}, "values": {"formation_energy_eV_per_atom": -0.47, "energy_above_hull_meV_per_atom": 235, "cohesive_energy_eV_per_atom": 4.69, "band_gap_eV": 4.75, "gap_is_direct": false, "least_direct_gap_eV": 4.86, "density_g_per_cm3": 1.73, "volume_Å3_per_atom": 8.07, "magnetic_order": "none", "covalent_groups_of_non_metals_per_formula_unit": {"C7H8N2O4": 1, "H2O": 1}, "dimensions_of_bonding": 0, "is_polar": true, "nearest_neighbours_Å": {"H–O": 0.99, "H–N": 1.05, "C–H": 1.09, "C–O": 1.25, "C–N": 1.33, "C–C": 1.35}, "neighbours": {"C1": "1 H at 1.09 Å, 1 N at 1.50 Å and 2 C at 1.53 Å", "C2": "2 O at 1.25 and 1.26 Å (127° apart) and 1 C at 1.53 Å", "C3": "2 H at 1.09 Å (108° apart) and 2 C at 1.49 and 1.53 Å (C–C–C 109°)", "C4": "3 C (1 at 1.35, 1 at 1.42 and 1 at 1.49 Å)", "C5": "1 O at 1.32 Å, 1 N at 1.33 Å and 1 C at 1.42 Å", "C6": "1 O at 1.34 Å and 2 C at 1.35 and 1.48 Å", "C7": "2 H at 1.09 Å (109° apart), 1 C at 1.48 Å and 1 N at 1.49 Å (C–C–N 106°)", "H1, H2, H3, H8 and H9": "1 C at 1.09 Å", "H4": "1 O at 0.99 Å, facing 1 O at 1.72 Å (O–H···O 160°)", "H5": "1 O at 1.03 Å, facing 1 O at 1.49 Å (O–H···O 175°)", "H6": "1 O at 0.99 Å, facing 1 N at 1.78 Å (O–H···N 167°)", "H7 and H10": "1 N at 1.05 Å, facing 1 O at 1.76 to 1.78 Å (N–H···O 160 to 162°)", "O1 and O3": "1 C at 1.25 to 1.26 Å", "O2": "1 H at 1.03 Å and 1 C at 1.32 Å", "O4": "1 C at 1.34 Å and 1 N at 1.41 Å (C–O–N 107°)", "O5": "2 H at 0.99 Å (109° apart)", "N1": "1 C at 1.33 Å and 1 O at 1.41 Å (C–N–O 106°)", "N2": "2 H at 1.05 Å (106° apart) and 2 C at 1.49 and 1.50 Å (C–N–C 113°)"}, "lowest_mixture_of_other_formulas": [{"formula": "(NH4)4(CO3)(HCO3)2·H2O", "space_group": "Fmm2", "share_of_atoms": 0.771, "formation_energy_eV_per_atom": -0.915, "structure_is_from": "the Materials Project"}, {"formula": "C", "share_of_atoms": 0.229}], "energy_above_that_mixture_meV_per_atom": 235}, "measured": ["Measured at 110 K: a = 6.944 Å, b = 6.486 Å, c = 9.160 Å and β = 99.44° (Vogensen et al., Organic & biomolecular chemistry, 2004; COD 7151577). The relaxed volume is 4.8% smaller. In the measured cell, the relaxed fractional coordinates put every atom but H within 0.08 Å of its measured place, and every H within 0.21 Å. A measured place of H is often rough, above all where it was found with X-rays, which hardly see H and put it too near the atom that it is bonded to.", "Measured: volume 8.48 Å³/atom (110 K, diffraction)."], "notes_on_the_results": {"notes": ["The strongest bonds, judged by their lengths, form separate C₇H₈O₄N₂ and H₂O groups, and the shortest contact between those is H–O at 1.49 Å. That joins two of one kind of part, and not parts of different kinds. Between atoms other than H it is O–O at 2.52 Å.", "No moments survive from a start with parallel spins.", "The band gap is indirect, from Γ to a point near k = (0.5, 0.2, −0.5). The least direct gap lies at a point near k = (0.13, 0, 0.2). Here k is in the reciprocal axes of the conventional cell."]}, "run_times": {"relaxation_and_ground_state": ["The learned potential PET-MAD, first guess at the structure, which DFT may not use (48 atoms): 43 s on 4 vCPUs (AMD EPYC).", "r²SCAN+rVV10 single point (48 atoms, 24 k-points, spin-polarised): 11 s on 16 vCPUs (AMD EPYC).", "r²SCAN+rVV10 relaxation, 2 runs (48 atoms): 18 s (24 k-points, 13 steps) and 25 s (96 k-points, 2 steps) on 16 vCPUs.", "r²SCAN+rVV10 single point with band energies, 2 runs (48 atoms, 24 k-points): 15 s (bands at 46 k-points) and 36 s (bands at 85 k-points) on 16 vCPUs (Intel Xeon).", "Together these used 31 vCPU-minutes."]}}